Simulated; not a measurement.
{"formula": "In7AlP8", "space_group": "F-43m", "property": "point defect", "of": {"defect": "P on In's site", "site": ["In", "4a", 0, 0, 0]}, "method": {"name": "r²SCAN+rVV10 supercell at one k-point, searched from several starting structures in PBEsol, corrected for its size, and set against HSE06's band edges", "program": "VASP 6.6.1, with our DFT code for the band edges and the permittivity, and pydefect 0.10.1 for the correction", "known_error": "This sort of defect wasn't checked systematically, but donors' levels deeper than 0.1 eV were 0.4 eV from measured ones on average, and anion vacancies' 0.6 eV; formation energies were 0.5 eV off for Schottky and Frenkel pairs, nearly all in halides, and a like calculation of neutral oxygen vacancies was 0.8 eV off."}, "notes": ["Only the nearest neighbours are listed, so longer bonds may be left out.", "The remaining notes are on the crystal's structure and ground state.", "The gap in r²SCAN+rVV10 is typically 20 to 30% too narrow, by our tests."], "caution": "Some of these results are doubtful; see the notes after them.", "values": {"host_band_gap_eV": 1.7, "stable_charges": [2, 1, 0], "further_charges_may_be_stable": true, "transition_levels": [{"charges": "+2/+1", "above_valence_band_eV": 0.98, "below_conduction_band_eV": 0.72}, {"charges": "+1/0", "above_valence_band_eV": 1.23, "below_conduction_band_eV": 0.47}], "formation_energy_with_fermi_level_at_valence_band_top_eV": {"+2": -0.33, "+1": 0.64, "0": 1.87}, "formation_energy_with_fermi_level_in_mid_gap_eV": 1.36, "growth_for_these_energies": {"favours_the_defect": "most", "chemical_potentials_from_elements_at_0_K_eV": {"P": 0.0, "In": -0.7}, "in_equilibrium_with": ["the phases into which the crystal would decompose, in its place", "elemental P", "solid InAlP₂ from Alexandria"]}, "opposite_growth": {"chemical_potentials_from_elements_at_0_K_eV": {"P": -0.7, "In": 0.0}, "in_equilibrium_with": ["the phases into which the crystal would decompose, in its place", "elemental In", "solid InAlP₂ from Alexandria"], "adds_to_formation_energy_eV": 1.41}, "unpaired_electrons": {"+2": 0, "+1": 1, "0": 0}, "capture_of_a_carrier": {"charge_before": 1, "captures": "hole", "zero_phonon_line_eV": 0.98, "relaxation_energy_eV": 0.24, "mean_phonon_energy_meV": 33, "huang_rhys_factor": 7.3, "classical_barrier_to_nonradiative_capture_eV": 0.58, "emission_peak_if_radiative_eV": 0.74, "emission_width_at_300_K_eV": 0.28}}, "structure": {"cell": {"a": 11.663}, "sites": [["In", "4a", 0, 0, 0], ["In", "24g", 0.0006, 0.25, 0.25], ["Al", "4b", 0.5, 0.5, 0.5], ["P", "16e", 0.3806, 0.3806, 0.3806], ["P", "16e", 0.875, 0.875, 0.875]], "relaxed_in": "r²SCAN+rVV10", "starting_structure": "an ordered model of a disordered alloy, made by putting other elements into a structure from the Materials Project or the Crystallography Open Database and relaxing it with the learned potential PET-OMat"}, "ground_state": {"method": "r²SCAN+rVV10", "program": "our DFT code", "energy_above_hull_meV_per_atom": 9, "magnetic_order": "none"}, "notes_on_the_results": {"notes": ["Charges from +2 to 0 were calculated, in a supercell of 64 atoms whose images lie 11.7 Å apart. There, at one mean-value k-point, away from Γ, VASP relaxed ten defect structures with PBEsol, and then, with r²SCAN+rVV10, the best at each charge that the defect held. A relaxation stops, often at its first step in the second functional, once it is predicted to gain under 4 meV more in the first or 8 meV in the second, and that gain is counted. One that runs out of steps may have up to 50 meV left. The size correction (after Kumagai and Oba) uses a static permittivity of 12.0. Of two sites it is on the one that is lowest at a charge of +2, by 0.44 eV in PBEsol. Its other charges were started only there, and on another site its levels may differ.", "Aligned by the mean electrostatic potential, HSE06's valence-band top lies 0.24 eV below r²SCAN+rVV10's, and its conduction-band bottom 0.11 eV above r²SCAN+rVV10's, whose gap is 1.35 eV with the supercell's settings. Unless it is said below, a deep level stays put while those edges move, so its depth changes by that edge's shift.", "At a charge of +2, it has 4 P at 2.23 Å, where In had 4 P at 2.52 Å. At a charge of +1, with one unpaired electron and 61% of the atoms' spin on four P, it has 4 P at 2.25 to 2.31 Å, where In had 4 P at 2.52 Å. At a charge of 0, it has 4 P at 2.30 to 2.38 Å, where In had 4 P at 2.52 Å.", "These energies put the crystal 9 meV per atom above its competing phases of other formulas, which is within the functional's error, so it is taken as level with them, which narrows the chemical potentials' range or fixes them.", "At a charge of +1 the defect can capture a hole from the valence-band top, which frees 0.98 eV. The atoms then move, by 2.1 amu^½ Å in mass-weighted distance, and give 0.24 eV to phonons, so the emission peaks at 0.74 eV. Of that relaxation, 0.03 eV is the correction for the cell's size, mostly for the ions' polarisation beyond it. The motion and its forces are only those within the cell. By the forces that set off that motion, the phonons' mean energy is 33 meV, and so the Huang–Rhys factor is 7.3. That makes the band 0.21 eV wide at half its height in the cold, and 0.28 eV at 300 K. The two states' parabolas cross 0.58 eV up, which is the classical barrier to capture without light. Any error in HSE06's gap passes into these energies. Stiff modes rule the phonons' mean energy, so the Huang–Rhys factor is a lower bound. In our tests in GaN, this method's emission peaks were 0.15 to 0.9 eV too low.", "No run was made at a negative charge, since the search stops where PBEsol shows no level of the defect's own for more electrons, so such a state isn't ruled out.", "With the Fermi level less than 0.17 eV above the valence-band top its energy is below zero, so it would form until it had pushed the Fermi level back."]}, "run_times": {"this_property": ["Our DFT code, r²SCAN single point, 2 runs (16 atoms): 6 s (3×3×3 k-mesh) and 10 s (5×5×5 k-mesh) on 4 vCPUs (AMD EPYC).", "Our DFT code, r²SCAN single point with band energies, 3 runs (16 atoms): from 11 s (3×3×3 k-mesh, bands at 2 k-points) to 17 s (4×4×4 k-mesh, bands at 4 k-points) on 4 vCPUs (AMD EPYC), summing to 42 s.", "Our DFT code, HSE06 single point (16 atoms, 4×4×4 k-mesh): 47 s on 16 vCPUs (AMD EPYC).", "Our DFT code, r²SCAN DFPT Γ-point phonons, permittivity and Born charges with their ground state (16 atoms, 4×4×4 k-mesh, 4×4×4 k-mesh for the density and further k-points of its own for the field's response): 74 s on 16 vCPUs (AMD EPYC).", "pydefect, finite-size charge corrections, 9 runs: 2 to 3 s each on 4 vCPUs, summing to 21 s.", "Its runs, timed or not, include those on the perfect crystal, and any on an element, but not those behind its hull of competing phases."]}}